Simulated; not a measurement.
{"material": "ScRh on CdS(0001)", "family": "metallic compounds on III–V and II–VI semiconductors", "design": {"semiconductor": "CdS", "face": "(0001)", "contact": "ScRh"}, "name": "ScRh on CdS(0001)", "semiconductor": "CdS", "semiconductor_face": "(0001)", "contact": "ScRh", "contact_structure": "relaxed from COD 2310892", "contact_space_group": "Pm-3m", "spin": "none, so any magnetic order is left out", "terminating_element": null, "segregated_element": null, "method": "Periodic cells of alternating semiconductor and contact, each with two interfaces and its own orientation of the contact, which takes the strain. The learned potential PET-MAD chose each cell's endings and arrangement. Our DFT code then relaxed all but the semiconductor's middle in r²SCAN (PAW, 480 eV). A barrier joins r²SCAN's Fermi level to the bulk's HSE06 band edges through the electrostatic potential in that middle, with spin–orbit coupling in the valence edge. It is the named face's, and the interface energy is the mean of that face's and the opposite one's. The interface energy is against the bulk semiconductor and the strained contact, whose strain energy is the learned potential's, at the chemical potentials given, which are in the middle of any range that is left free, and against the pure element for any added atoms. That with no reservoir has each cell at the potentials that favour it least, of those that the two crystals allow. A relaxation has settled once its forces are under 0.12 eV/Å and the next step promises under 0.03 eV, or once they are under 0.35 eV/Å and two steps have gained under 0.03 eV.", "check_against_measurements": {"summary": "This method failed its comparison with measurements on such contacts. Against 47 published barriers of cleanly laid contacts on III–V crystals, nearly all pure metals and two on an antimony-covered face, it was 0.30 eV off (root mean square), and 0.19 eV too low on average. The difference between two contacts on one crystal was 0.22 eV off, which is worse than the 0.17 eV of predicting none, though the difference between two semiconductors under one metal did beat that. These compounds, the ordered alloys and interface energies are unchecked. So these values are this method's, and aren't known to be a real contact's.", "properties": {}}, "notes": ["on this polar face the barrier is rough, as the potential's slope in the semiconductor's middle is followed in a straight line to the face", "every interface is clean and at 0 K; the search lets the outer 3 to 4 Å of each crystal mix, which for a reactive metal can take up most or all of the contact, as that may be only 11 Å thick", "the search is short and can miss the lowest arrangement, and the barriers have no image lowering or band bending", "the k-mesh is shifted to leave out the zone's centre, so states at a band's very edge aren't sampled; a negative barrier means that the Fermi level lies in the band, and its size is rough", "VASP supplied the band edges' small steps from the k-mesh to the true extrema, and the spin–orbit shift", "the search could add or remove outer atoms, so the element that meets the contact needn't be the one that usually ends this face", "the comparison with measurements above has no II–VI crystal; in a separate one, electron barriers on ZnS, ZnTe and CdTe were nearly 0.4 eV too low"], "caution": "Some of these results are doubtful; see the notes after them.", "electron_barrier_eV": -0.12, "hole_barrier_eV": 2.29, "hse06_band_gap_eV": 2.16, "interface_energy_J_per_m2": -0.29, "interface_energy_with_no_reservoir_J_per_m2": 0.86, "values_are": "means over the cells", "cells_without_a_result": 0, "barrier_standard_error_eV": 0.14, "barrier_standard_error_is": "from the 0.14 eV by which such a contact's cells usually scatter", "chemical_potentials_against_the_elements_eV": {"Cd": -0.81, "S": -0.81, "Sc": -1.09, "Rh": -1.09}, "cells": [{"contact_face": "(210)", "contact_strains_percent": [0.6, -2.6], "area_angstrom2": 90.4, "formula": "Cd41Rh31S49Sc37", "electron_barrier_eV": -0.12, "hole_barrier_eV": 2.29, "interface_energy_J_per_m2": -0.29, "rough_electron_barrier_at_the_opposite_face_eV": -0.01, "k_mesh": [4, 2, 1], "largest_force_eV_per_angstrom": 0.115, "relaxation_settled": true, "thickest_mixed_layer_angstrom": 2.0, "contact_atoms": 68, "contact_atoms_over_3.6_angstrom_from_the_semiconductors": 37, "structure_from_the_learned_potential": {"lattice_angstrom": [[0.0, 7.223, 0.0], [-12.511, 0.0, 0.0], [-5.544, -0.523, 37.926]], "species": ["Sc", "Sc", "Sc", "Sc", "Rh", "Rh", "Rh", "Rh", "Sc", "Sc", "Sc", "Sc", "Rh", "Rh", "Rh", "Rh", "Sc", "Sc", "Sc", "S", "Sc", "S", "S", "Cd", "Cd", "S", "S", "S", "Sc", "Cd", "Cd", "Cd", "S", "S", "S", "S", "S", "S", "Cd", "Cd", "Cd", "Cd", "Cd", "Cd", "S", "S", "S", "S", "S", "S", "Cd", "Cd", "Cd", "Cd", "Cd", "Cd", "S", "S", "S", "S", "S", "S", "Cd", "Cd", "Cd", "Cd", "Cd", "Cd", "S", "S", "S", "S", "S", "S", "Cd", "Cd", "Cd", "Cd", "Cd", "Cd", "S", "S", "S", "S", "S", "S", "Cd", "Cd", "Cd", "Cd", "Cd", "Cd", "S", "S", "S", "S", "S", "S", "Cd", "Cd", "Cd", "Cd", "Cd", "Cd", "S", "S", "S", "S", "S", "Sc", "S", "S", "Sc", "Sc", "Sc", "Rh", "Rh", "Rh", "Sc", "Sc", "Sc", "Sc", "Rh", "Rh", "Rh", "Rh", "Sc", "Sc", "Sc", "Sc", "Rh", "Rh", "Rh", "Rh", "Sc", "Sc", "Sc", "Sc", "Rh", "Rh", "Rh", "Rh", "Sc", "Sc", "Sc", "Sc", "Rh", "Rh", "Rh", "Rh", "Sc", "Sc", "Sc", "Sc", "Rh", "Rh", "Rh", "Rh"], "cartesian_positions_angstrom": [[-0.195, 6.802, -17.11], [-3.376, 6.827, -17.086], [-6.484, 6.79, -17.074], [-9.615, 6.797, -17.091], [-1.792, 1.717, -16.295], [-8.043, 1.703, -16.242], [-11.132, 1.72, -16.254], [-4.929, 1.712, -16.218], [-9.585, 3.871, -15.598], [-0.216, 3.906, -15.576], [-6.511, 3.85, -15.42], [-3.359, 3.945, -15.362], [-1.777, 6.151, -15.162], [-4.915, 6.048, -15.07], [-8.097, 6.205, -15.024], [-11.149, 6.09, -15.012], [-0.075, 0.821, -14.076], [-6.48, 0.642, -13.95], [-9.554, 0.903, -13.927], [-1.736, 2.625, -13.9], [-3.228, 0.492, -13.705], [-4.918, 2.616, -13.616], [-8.194, 4.527, -13.384], [-10.913, 4.243, -12.935], [-1.016, 5.411, -12.756], [-5.022, 6.078, -12.574], [-11.197, 1.673, -12.156], [-7.748, 1.64, -12.002], [-6.37, 3.76, -11.878], [-0.886, 0.452, -11.094], [-6.255, 0.157, -10.606], [-12.435, 4.194, -10.51], [-6.215, 3.566, -9.256], [-4.258, -0.004, -8.968], [-2.016, 3.539, -8.996], [-10.46, 3.586, -8.911], [-8.21, 7.131, -8.858], [-0.043, 7.12, -8.773], [-8.316, 2.339, -8.109], [-4.143, 2.374, -8.072], [-10.332, 5.954, -8.037], [-2.18, 5.892, -8.032], [-12.485, 2.302, -7.956], [-6.205, 5.804, -7.947], [-10.426, 6.019, -5.5], [-12.511, 2.408, -5.5], [-6.256, 6.019, -5.5], [-8.341, 2.408, -5.5], [-2.085, 6.019, -5.5], [-4.17, 2.408, -5.5], [-8.341, 0.0, -4.666], [-10.426, 3.612, -4.666], [-4.17, 0.0, -4.666], [-6.256, 3.612, -4.666], [0.0, 0.0, -4.666], [-2.085, 3.612, -4.666], [-8.341, 0.0, -2.112], [-10.426, 3.612, -2.112], [-4.17, 0.0, -2.112], [-6.256, 3.612, -2.112], [0.0, 0.0, -2.112], [-2.085, 3.612, -2.112], [-10.426, 6.019, -1.277], [-12.511, 2.408, -1.277], [-6.256, 6.019, -1.277], [-8.341, 2.408, -1.277], [-2.085, 6.019, -1.277], [-4.17, 2.408, -1.277], [-10.426, 6.019, 1.277], [-12.511, 2.408, 1.277], [-6.256, 6.019, 1.277], [-8.341, 2.408, 1.277], [-2.085, 6.019, 1.277], [-4.17, 2.408, 1.277], [-8.341, 0.0, 2.112], [-10.426, 3.612, 2.112], [-4.17, 0.0, 2.112], [-6.256, 3.612, 2.112], [0.0, 0.0, 2.112], [-2.085, 3.612, 2.112], [-8.341, 0.0, 4.666], [-10.426, 3.612, 4.666], [-4.17, 0.0, 4.666], [-6.256, 3.612, 4.666], [0.0, 0.0, 4.666], [-2.085, 3.612, 4.666], [-10.426, 6.019, 5.5], [-12.511, 2.408, 5.5], [-6.256, 6.019, 5.5], [-8.341, 2.408, 5.5], [-2.085, 6.019, 5.5], [-4.17, 2.408, 5.5], [-6.236, 6.031, 8.022], [-2.069, 6.002, 8.059], [-8.366, 2.302, 8.052], [-10.414, 6.141, 8.103], [-0.053, 2.377, 8.106], [-4.077, 2.388, 8.12], [-10.423, 3.66, 8.54], [-6.23, 3.58, 8.552], [-4.148, 7.161, 8.858], [-0.042, 7.193, 9.023], [-8.268, 7.121, 9.062], [-2.044, 3.685, 9.029], [-7.002, 3.844, 10.997], [-10.855, 4.005, 11.072], [-4.305, 7.179, 11.437], [-7.534, 0.261, 11.566], [-0.96, 0.128, 11.536], [-8.946, 2.473, 11.842], [-2.01, 3.986, 11.671], [-10.526, 0.562, 12.141], [-5.82, 1.992, 12.183], [-12.263, 2.369, 12.27], [-2.757, 1.714, 12.28], [-4.159, 3.866, 13.112], [-7.283, 4.089, 13.339], [-10.402, 4.154, 13.39], [-5.776, 6.182, 13.405], [-2.636, 6.042, 13.372], [-8.867, 6.305, 13.5], [-11.998, 6.206, 13.478], [-7.285, 1.163, 14.396], [-1.128, 1.076, 14.391], [-4.208, 1.048, 14.383], [-10.508, 1.27, 14.464], [-2.62, 3.287, 15.099], [-5.732, 3.301, 15.226], [-12.041, 3.375, 15.246], [-8.859, 3.322, 15.272], [-10.464, 5.56, 15.86], [-1.096, 5.512, 15.736], [-4.189, 5.504, 15.717], [-7.325, 5.538, 15.834], [-12.032, 0.431, 16.538], [-2.644, 0.402, 16.494], [-5.772, 0.411, 16.505], [-8.892, 0.44, 16.545], [-10.48, 2.614, 17.358], [-1.086, 2.621, 17.336], [-4.177, 2.612, 17.323], [-7.329, 2.611, 17.389], [-12.023, 4.796, 18.038], [-2.64, 4.78, 17.962], [-5.768, 4.795, 17.994], [-8.896, 4.805, 18.042], [-10.468, 6.98, 18.692], [-1.081, 6.96, 18.684], [-4.198, 6.956, 18.657], [-7.331, 6.986, 18.701], [-12.017, 1.911, 19.526], [-2.632, 1.895, 19.448], [-5.767, 1.911, 19.474], [-8.905, 1.941, 19.546], [-10.474, 4.062, 20.25], [-1.082, 4.041, 20.223], [-4.193, 4.049, 20.172], [-7.334, 4.071, 20.208]]}, "structure_relaxed_in_r2scan": {"lattice_angstrom": [[0.0, 7.223, 0.0], [-12.511, 0.0, 0.0], [-5.548, -0.533, 37.955]], "species": ["Sc", "Sc", "Sc", "Sc", "Rh", "Rh", "Rh", "Rh", "Sc", "Sc", "Sc", "Sc", "Rh", "Rh", "Rh", "Rh", "Sc", "Sc", "Sc", "S", "Sc", "S", "S", "Cd", "Cd", "S", "S", "S", "Sc", "Cd", "Cd", "Cd", "S", "S", "S", "S", "S", "S", "Cd", "Cd", "Cd", "Cd", "Cd", "Cd", "S", "S", "S", "S", "S", "S", "Cd", "Cd", "Cd", "Cd", "Cd", "Cd", "S", "S", "S", "S", "S", "S", "Cd", "Cd", "Cd", "Cd", "Cd", "Cd", "S", "S", "S", "S", "S", "S", "Cd", "Cd", "Cd", "Cd", "Cd", "Cd", "S", "S", "S", "S", "S", "S", "Cd", "Cd", "Cd", "Cd", "Cd", "Cd", "S", "S", "S", "S", "S", "S", "Cd", "Cd", "Cd", "Cd", "Cd", "Cd", "S", "S", "S", "S", "S", "Sc", "S", "S", "Sc", "Sc", "Sc", "Rh", "Rh", "Rh", "Sc", "Sc", "Sc", "Sc", "Rh", "Rh", "Rh", "Rh", "Sc", "Sc", "Sc", "Sc", "Rh", "Rh", "Rh", "Rh", "Sc", "Sc", "Sc", "Sc", "Rh", "Rh", "Rh", "Rh", "Sc", "Sc", "Sc", "Sc", "Rh", "Rh", "Rh", "Rh", "Sc", "Sc", "Sc", "Sc", "Rh", "Rh", "Rh", "Rh"], "cartesian_positions_angstrom": [[-0.182, 6.806, -17.114], [-3.365, 6.832, -17.082], [-6.489, 6.794, -17.063], [-9.607, 6.802, -17.104], [-1.776, 1.709, -16.297], [-8.041, 1.711, -16.26], [-11.116, 1.728, -16.277], [-4.914, 1.716, -16.212], [-9.573, 3.884, -15.607], [-0.199, 3.928, -15.58], [-6.506, 3.859, -15.435], [-3.336, 3.963, -15.392], [-1.768, 6.169, -15.166], [-4.916, 6.023, -15.09], [-8.101, 6.27, -15.014], [-11.116, 6.129, -15.0], [-0.056, 0.825, -14.087], [-6.464, 0.642, -13.946], [-9.554, 0.94, -13.932], [-1.718, 2.618, -13.935], [-3.216, 0.483, -13.708], [-4.891, 2.61, -13.684], [-8.135, 4.507, -13.442], [-10.943, 4.213, -12.982], [-1.077, 5.366, -12.761], [-4.997, 6.066, -12.56], [-11.185, 1.663, -12.136], [-7.719, 1.652, -11.983], [-6.327, 3.753, -11.952], [-1.033, 0.456, -11.128], [-6.236, 0.137, -10.647], [-12.437, 4.192, -10.557], [-6.222, 3.573, -9.239], [-4.269, -0.016, -8.943], [-2.039, 3.533, -8.962], [-10.458, 3.583, -8.881], [-8.216, 7.118, -8.86], [-0.047, 7.149, -8.773], [-8.312, 2.34, -8.156], [-4.16, 2.38, -8.098], [-10.36, 5.969, -8.071], [-2.164, 5.903, -8.063], [-12.495, 2.322, -7.976], [-6.217, 5.798, -7.962], [-10.426, 6.019, -5.5], [-12.511, 2.408, -5.5], [-6.256, 6.019, -5.5], [-8.341, 2.408, -5.5], [-2.085, 6.019, -5.5], [-4.17, 2.408, -5.5], [-8.341, 0.0, -4.666], [-10.426, 3.612, -4.666], [-4.17, 0.0, -4.666], [-6.256, 3.612, -4.666], [0.0, 0.0, -4.666], [-2.085, 3.612, -4.666], [-8.341, 0.0, -2.112], [-10.426, 3.612, -2.112], [-4.17, 0.0, -2.112], [-6.256, 3.612, -2.112], [0.0, 0.0, -2.112], [-2.085, 3.612, -2.112], [-10.426, 6.019, -1.277], [-12.511, 2.408, -1.277], [-6.256, 6.019, -1.277], [-8.341, 2.408, -1.277], [-2.085, 6.019, -1.277], [-4.17, 2.408, -1.277], [-10.426, 6.019, 1.277], [-12.511, 2.408, 1.277], [-6.256, 6.019, 1.277], [-8.341, 2.408, 1.277], [-2.085, 6.019, 1.277], [-4.17, 2.408, 1.277], [-8.341, 0.0, 2.112], [-10.426, 3.612, 2.112], [-4.17, 0.0, 2.112], [-6.256, 3.612, 2.112], [0.0, 0.0, 2.112], [-2.085, 3.612, 2.112], [-8.341, 0.0, 4.666], [-10.426, 3.612, 4.666], [-4.17, 0.0, 4.666], [-6.256, 3.612, 4.666], [0.0, 0.0, 4.666], [-2.085, 3.612, 4.666], [-10.426, 6.019, 5.5], [-12.511, 2.408, 5.5], [-6.256, 6.019, 5.5], [-8.341, 2.408, 5.5], [-2.085, 6.019, 5.5], [-4.17, 2.408, 5.5], [-6.242, 6.009, 7.99], [-2.082, 5.99, 8.02], [-8.383, 2.319, 8.023], [-10.432, 6.129, 8.07], [-0.064, 2.385, 8.07], [-4.104, 2.375, 8.09], [-10.443, 3.655, 8.615], [-6.245, 3.571, 8.625], [-4.159, 7.147, 8.864], [-0.056, 7.196, 9.001], [-8.283, 7.127, 9.017], [-2.075, 3.674, 9.036], [-6.962, 3.793, 11.052], [-10.832, 3.981, 11.11], [-4.291, 7.13, 11.407], [-7.565, 0.238, 11.446], [-0.943, 0.145, 11.44], [-8.922, 2.465, 11.941], [-2.046, 3.939, 11.616], [-10.528, 0.596, 12.184], [-5.836, 1.902, 12.218], [-12.3, 2.369, 12.311], [-2.755, 1.67, 12.307], [-4.149, 3.86, 13.122], [-7.248, 4.167, 13.387], [-10.428, 4.26, 13.44], [-5.732, 6.198, 13.423], [-2.613, 6.036, 13.356], [-8.835, 6.378, 13.504], [-12.008, 6.284, 13.52], [-7.275, 1.168, 14.438], [-1.122, 1.108, 14.443], [-4.207, 1.063, 14.421], [-10.486, 1.295, 14.507], [-2.607, 3.29, 15.106], [-5.73, 3.295, 15.248], [-12.044, 3.378, 15.271], [-8.865, 3.333, 15.278], [-10.448, 5.559, 15.924], [-1.086, 5.51, 15.751], [-4.188, 5.496, 15.739], [-7.322, 5.534, 15.897], [-12.024, 0.428, 16.57], [-2.636, 0.385, 16.503], [-5.762, 0.396, 16.533], [-8.891, 0.439, 16.582], [-10.47, 2.602, 17.384], [-1.081, 2.595, 17.349], [-4.168, 2.592, 17.329], [-7.321, 2.6, 17.402], [-12.021, 4.792, 18.059], [-2.63, 4.777, 17.968], [-5.757, 4.796, 18.015], [-8.892, 4.802, 18.067], [-10.464, 6.996, 18.744], [-1.076, 6.956, 18.708], [-4.188, 6.961, 18.684], [-7.323, 6.995, 18.731], [-12.02, 1.92, 19.549], [-2.623, 1.901, 19.471], [-5.756, 1.919, 19.499], [-8.896, 1.95, 19.572], [-10.468, 4.066, 20.25], [-1.078, 4.04, 20.227], [-4.18, 4.05, 20.185], [-7.325, 4.075, 20.216]]}}], "notes_on_the_results": {"notes": ["in cell 1 the two interfaces together are rich in the semiconductor's anions, as the search could choose among a face's endings and add atoms; a real contact with fewer to draw on could have another barrier", "at electron barriers under 0.18 eV the Fermi level is inside r²SCAN's own conduction band, whose electrons may hold the barrier up", "in its cell the two crystals have mixed, so the interface isn't abrupt: the barrier there is that of the mixed layer found, and not of the contact's own crystal and face, and the interface energy includes the heat of that reaction, as far as this thin cell and short search let it go", "the search could add or remove atoms at the chemical potentials given, as if from a reservoir, and the interface energy includes what that gained; had the two crystals been their only source, with pure elements left over, the same cells would give 0.86 J/m², or less if those elements reacted in turn", "the calculated gap is 0.2 to 0.4 eV narrower than the measured one"]}, "run_times": ["structure search with the learned potential PET-MAD, 2 runs (104 to 158 atoms): 379 to 599 s each on 16 vCPUs (Intel Xeon).", "r²SCAN relaxation in our DFT code (158 atoms): 312 s on 16 vCPUs (Intel Xeon).", "r²SCAN single point in our DFT code (158 atoms): 621 s on 16 vCPUs (AMD EPYC)."]}